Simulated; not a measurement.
{"material": "amorphous TeO₂", "defect": "Ni in place of Te", "method": "These results are calculated by density functional theory, in the hybrid HSE06 unless a key names another functional. The film is modelled by 6 periodic cells, with no surface, which were chosen from 8 for a low energy and a wide gap. First the learned potential PET-MAD-S 1.6 quenched them from the melt at about 50 K/ps, with springs to keep hot anions from pairing. r²SCAN then aged each by keeping whichever of over 100 local disturbances lowered it, and r²SCAN+rVV10 relaxed it to zero stress. Plain r²SCAN then relaxed its atoms once more. Each site is a random Te atom of a cell. The film only relaxes about the defect, and isn't melted or annealed with it, so an impurity that was there during growth may be bonded otherwise. Our plane-wave PAW DFT code relaxed each charge at fixed volume and spin, first in r²SCAN (500 eV) from distorted starts and from the neighbouring charges' structures, and then in HSE06 (450 eV) from the best of those, at Γ. Spin–orbit coupling and zero-point motion are left out. Charged cells have Kumagai and Oba's correction, and vertical levels that of Gake et al., both in our own code, with the film's dielectric constants from perturbation theory in r²SCAN, at Γ in one to three of its cells. A carrier that is trapped away from the defect gets a point charge of its own, even in a neutral cell. Where such a neutral has one pair and no spin, the defect's point charge is shifted by the dipole of the ions' moves. With a distant carrier the correction is rough, and can be off by more than the error stated below.", "known_error": "In our tests, mostly on vacancies, H and main-group guests in oxides and nitrides, a site's thermodynamic level in HSE06 moved by 0.05 eV in VASP at the same structures (root mean square), by 0.2 in a cell four times as large, and by 0.2 with 60% more starts, which moved a mean of six sites by 0.1. Most hardly moved, and a few by 1 eV or more. Those starts moved HSE06's vertical levels by 0.4 eV, and formation energies in both HSE06 and r²SCAN by 0.2, apart from two sites in Si₃N₄. Where we compared them, HSE06's gaps of such cells lay from about 1.5 eV under measured ones (SiO₂ and AlN) to about 1 over (Nb₂O₅), so whether a level near an edge is in a real film's gap isn't settled.", "check_against_measurements": "In HSE06, eleven vertical levels in amorphous oxides were 0.9 eV from measured absorption, photoemission and detrapping energies (root mean square), which misses our bar of 0.6, though an absorption also has the attraction that these leave out. The error in a change was 1.2 eV, against 2.1 for predicting none. HSE06's thermodynamic levels in two silicate glasses failed against redox potentials in melts: under 80% of pairs were in order, and changes were worse than predicting none. A melt compensates each charge and these cells don't, and the errors follow the defect's charge, by about 1 eV for each unit.", "definitions": "A level is the Fermi level at which two relaxed charges are equal in energy, whatever barrier lies between them. A vertical level keeps the atoms of its first charge, and has no attraction between electron and hole. Each method's edges are its own highest filled and lowest empty levels of the same cell with nothing added. They can be tail states, and they and the film's own traps can lie on the miscoordinated atoms that a fast quench leaves. U is the level at which a charge gains an electron less that at which it loses one. It is given only at sites where every carrier is on or beside the defect, and the spin on the Ni changes in both steps with no bond between anions made or broken, so its mean needn't be the difference of the mean levels. A carrier counts as spread if under about half of it lies in a sphere of 15 atoms' volume. So small a cell can't hold a shallow, hydrogen-like state. A state with no unpaired electron is spin-restricted. Each method has its own state of each charge, which is the lowest that it found before any correction, except that one with a spread carrier has to be 0.7 eV lower to count, and one with a carrier trapped elsewhere 0.5 eV. Charges that weren't tried can be lower, as the film itself can trap further carriers. A bond is any contact within 0.45 Å of the covalent radii's sum that no third atom bridges at over 80°. But two cations, or two anions, that have two N or O neighbours in common count as bonded only if they share a filled orbital near the gap. Formation energies have the Fermi level at the method's own valence edge, and exchange atoms with fcc Ni and trigonal Te. They leave out what the glass itself gained, where undoing the defect shows a gain. If the Ni held all the change, its formal valence would be the charge plus 4. An atom's spin or share is that in its Voronoi cell. Where a state lists contacts between the film's cations, two that have an N or O neighbour in common appear only if they share a filled orbital near the gap. A real bond can be missing from that list.", "charges_tried": ["+1", "0", "−1", "−2", "−3"], "site": "5 of 6", "place_angstrom": [8.45, 1.45, 8.8], "bonds_of_the_Te_that_was_there_in_r2scan": "O at 1.87, O at 1.88, O at 2.11, O at 2.18 Å", "the_host_cells_atoms_by_number_of_bonds_in_r2scan": {"O": {"1": 1, "2": 65, "3": 2}, "Te": {"3": 4, "4": 25, "5": 5}}, "structure_before_relaxing_made_from_the_r2scan_host": {"lattice_angstrom": [[12.574, 0.032, -0.291], [0.032, 11.665, -0.038], [-0.258, -0.028, 11.181]], "positions_angstrom": {"O1": [0.52, 10.68, 10.92], "O2": [9.91, 9.44, 11.04], "O3": [12.0, 6.35, 7.0], "O4": [8.89, 9.52, 8.34], "O5": [4.93, 3.18, 3.25], "O6": [6.46, -0.12, 7.55], "O7": [4.6, 9.56, 8.52], "O8": [0.68, 1.21, 1.85], "O9": [9.01, 0.64, 2.84], "O10": [11.09, 11.69, 1.12], "O11": [9.61, 11.72, 9.86], "O12": [6.36, 7.55, 6.19], "O13": [-0.22, 10.76, 5.29], "O14": [4.66, 12.08, 9.46], "O15": [1.42, 6.63, 9.07], "O16": [10.98, 7.54, 3.97], "O17": [11.36, 1.47, 5.53], "O18": [5.61, 6.87, 1.09], "O19": [7.03, 4.69, 2.58], "O20": [1.68, 0.6, 4.21], "O21": [7.21, 0.38, 4.92], "O22": [8.12, 9.42, 5.86], "O23": [4.59, 0.65, 3.87], "O24": [3.28, 0.11, 6.55], "O25": [2.53, 8.53, 4.22], "O26": [6.28, 4.88, 5.24], "O27": [0.02, 3.37, 7.54], "O28": [4.79, 9.3, 2.68], "O29": [5.61, 9.98, 0.07], "O30": [5.69, 5.47, 7.79], "O31": [7.09, 2.93, 7.93], "O32": [1.32, 0.84, 9.11], "O33": [3.72, 7.37, 7.41], "O34": [8.34, 7.42, 3.87], "O35": [7.58, 5.13, 9.59], "O36": [7.89, 8.66, 1.48], "O37": [6.65, 11.11, 2.4], "O38": [5.49, 1.29, 0.87], "O39": [0.52, 7.61, 2.52], "O40": [2.51, 8.98, 1.06], "O41": [3.1, 2.18, 10.62], "O42": [5.11, 4.01, 11.7], "O43": [0.84, 6.34, 4.96], "O44": [9.68, 4.63, 2.77], "O45": [0.65, 10.22, 2.67], "O46": [10.0, 9.7, 2.61], "O47": [5.34, 10.16, 5.55], "O48": [10.81, 9.16, 6.41], "O49": [1.93, 9.74, 8.71], "O50": [10.05, 4.81, 7.82], "O51": [2.04, 5.76, 11.63], "O52": [7.14, 1.06, 10.08], "O53": [2.51, 4.11, 2.59], "O54": [10.71, 2.78, 1.19], "O55": [10.77, 4.08, 5.16], "O56": [1.33, 8.16, 6.81], "O57": [4.98, 7.26, 4.18], "O58": [8.3, 6.22, 0.66], "O59": [10.3, 7.45, 8.75], "O60": [10.53, 5.27, -0.52], "O61": [3.19, 4.52, 9.29], "O62": [9.31, 2.81, 9.74], "O63": [8.18, 2.91, 4.42], "O64": [10.93, 11.56, 7.61], "O65": [2.87, 2.57, 7.71], "O66": [3.0, 2.61, 5.1], "O67": [12.52, 3.76, 3.04], "O68": [0.62, 3.38, 0.46], "Te69": [6.67, 8.85, 4.73], "Te70": [9.38, 10.82, 1.13], "Te71": [9.65, 7.74, 2.56], "Te72": [0.66, 9.06, 1.11], "Te73": [5.09, 2.16, 10.44], "Te74": [8.06, 4.77, 4.2], "Te75": [10.74, 3.15, 3.32], "Te76": [2.0, 1.42, 6.29], "Te77": [3.09, 9.16, 7.18], "Te78": [2.12, -0.57, 10.08], "Te79": [0.92, 4.69, 1.84], "Te80": [2.96, 6.22, 10.08], "Te81": [5.95, 10.69, 9.18], "Te82": [5.45, 0.39, 5.89], "Te83": [9.3, 8.22, 6.93], "Te84": [7.28, 1.23, 3.2], "Te85": [7.06, 7.59, 0.18], "Te86": [10.67, 11.23, 5.78], "Te87": [1.27, 6.26, 6.94], "Te88": [11.96, 1.75, 0.25], "Te89": [10.88, 2.98, 6.72], "Te90": [5.0, 6.13, 6.02], "Te91": [8.67, 4.44, 11.09], "Te92": [3.6, 7.85, 2.86], "Te93": [0.02, 11.86, 3.44], "Te94": [11.26, 5.83, 8.82], "Te95": [3.37, 2.03, 3.28], "Te96": [0.31, 8.09, 4.4], "Te97": [7.46, 4.74, 7.73], "Te98": [5.14, 4.82, 2.17], "Te99": [10.5, 10.14, 9.27], "Te100": [1.91, 2.93, 9.31], "Te101": [4.96, 10.93, 1.55], "Ni102": [8.45, 1.45, 8.8]}}, "gap_in_hse06_ev": 3.88, "gap_in_r2scan_ev": 3.06, "levels": [{"charges": "+1/0", "above_valence_edge_in_hse06_ev": 0.68, "below_conduction_edge_in_hse06_ev": 3.19, "above_valence_edge_in_r2scan_ev": 0.64, "notes_on_hse06": ["Here a carrier lies mainly on the film's atoms beyond the defect's first neighbours at charge +1 and 0, in a trap that the film has anyway or that the defect made."]}, {"charges": "0/−1", "above_valence_edge_in_hse06_ev": 2.44, "below_conduction_edge_in_hse06_ev": 1.43, "above_valence_edge_in_r2scan_ev": 1.38, "notes_on_hse06": ["Here a carrier lies mainly on the film's atoms beyond the defect's first neighbours at charge 0, in a trap that the film has anyway or that the defect made."]}, {"charges": "−1/−2", "above_valence_edge_in_hse06_ev": 0.57, "below_conduction_edge_in_hse06_ev": 3.31, "above_valence_edge_in_r2scan_ev": 0.65}, {"charges": "−2/−3", "above_valence_edge_in_hse06_ev": null, "below_conduction_edge_in_hse06_ev": null, "notes_on_hse06": ["Here there is no value, as our model of point charges can't reliably place the carriers of charge −3."]}, {"charges": "0/−2", "above_valence_edge_in_hse06_ev": 1.5, "below_conduction_edge_in_hse06_ev": 2.37, "above_valence_edge_in_r2scan_ev": 1.01, "notes_on_hse06": ["Here a carrier lies mainly on the film's atoms beyond the defect's first neighbours at charge 0, in a trap that the film has anyway or that the defect made."]}], "vertical_levels": [{"from_charge": "+1", "to_charge": "0", "above_valence_edge_in_hse06_ev": 1.95, "below_conduction_edge_in_hse06_ev": 1.93}, {"from_charge": "−1", "to_charge": "−2", "above_valence_edge_in_hse06_ev": 2.01, "below_conduction_edge_in_hse06_ev": 1.87}], "states_in_hse06": [{"charge": "+1", "unpaired_electrons": 3, "carriers": "some trapped elsewhere in the film", "lowest_of_the_charges_tried_at_fermi_levels": "unknown, as one charge has no reliable energy", "formation_energy_in_r2scan_ev": 0.01, "correction_included_in_hse06_ev": -0.13, "bonds_of_the_added_Ni": "O at 1.79, O at 1.82, O at 1.83, O at 1.93 Å", "atoms_with_most_spin": [{"atom": "Ni102", "spin": 2.05}, {"atom": "O6", "spin": 0.38, "from_the_added_atom_angstrom": 1.8, "bonds": "Ni at 1.79, Te at 2.01 Å"}, {"atom": "O62", "spin": 0.17, "from_the_added_atom_angstrom": 1.8, "bonds": "Ni at 1.82, Te at 2.05, Te at 2.32 Å"}, {"atom": "O52", "spin": 0.15, "from_the_added_atom_angstrom": 1.9, "bonds": "Te at 1.91, Ni at 1.93 Å"}], "trapped_pairs": [{"what": "two holes, on a Te that five or six short bonds show to be hexavalent", "mainly_on": [{"atom": "Te73", "from_the_added_atom_angstrom": 3.3, "bonds": "O at 1.86, O at 1.89, O at 1.91, O at 1.95, O at 1.96, O at 1.98 Å"}]}], "other_minima": [{"uncorrected_energy_over_this_in_hse06_ev": 0.06, "unpaired_electrons": 1}, {"uncorrected_energy_over_this_in_hse06_ev": 0.09, "unpaired_electrons": 3, "carriers": "on or beside the defect"}, {"uncorrected_energy_over_this_in_hse06_ev": 0.12, "unpaired_electrons": 1, "carriers": "on or beside the defect"}], "unpaired_electrons_tried_in_either_method": [1, 3, 5], "starts": {"HSE06": 6, "r²SCAN": 22}, "largest_force_ev_per_angstrom": 0.025, "relaxed_positions_of_atoms_that_moved_over_0.15_angstrom": {"O1": [0.57, 10.86, 10.91], "O3": [11.99, 6.33, 6.84], "O4": [8.86, 9.4, 8.51], "O5": [4.89, 3.38, 3.28], "O6": [7.11, 0.25, 8.22], "O7": [4.95, 9.92, 8.26], "O11": [9.56, 11.67, 9.99], "O12": [6.21, 7.54, 5.8], "O14": [4.82, 12.19, 9.55], "O15": [1.23, 6.68, 9.08], "O16": [11.25, 7.71, 4.0], "O17": [11.26, 1.39, 5.62], "O18": [5.84, 6.62, 0.82], "O19": [7.02, 4.87, 2.6], "O20": [1.57, 0.73, 4.34], "O22": [7.99, 9.51, 6.09], "O23": [4.64, 0.91, 4.11], "O24": [3.28, 0.24, 6.41], "O25": [2.85, 8.17, 4.16], "O26": [6.34, 4.7, 5.32], "O27": [-0.41, 3.36, 7.77], "O28": [5.01, 8.92, 2.61], "O29": [5.39, 10.05, 0.1], "O30": [5.9, 5.59, 7.78], "O31": [5.73, 2.98, 9.05], "O32": [1.66, 0.98, 9.21], "O33": [3.74, 7.48, 7.91], "O34": [8.58, 7.68, 4.15], "O36": [7.94, 8.54, 1.58], "O38": [4.98, 1.11, 1.07], "O39": [0.7, 7.7, 2.46], "O40": [2.5, 9.11, 0.89], "O41": [3.51, 2.61, 10.57], "O42": [5.93, 3.47, 11.73], "O45": [0.82, 10.32, 2.73], "O48": [10.72, 9.14, 6.55], "O49": [2.18, 9.82, 8.88], "O50": [9.81, 4.86, 7.53], "O51": [2.03, 5.5, 11.47], "O52": [7.01, 1.06, 10.8], "O57": [4.81, 6.25, 3.46], "O58": [8.62, 6.22, 0.61], "O59": [10.31, 7.32, 8.66], "O60": [10.54, 4.93, -0.79], "O61": [3.25, 4.83, 9.06], "O62": [8.5, 2.9, 9.3], "O64": [10.69, 11.54, 7.67], "O65": [2.96, 2.72, 7.6], "O66": [2.88, 2.81, 5.08], "O67": [12.44, 3.9, 2.93], "Te69": [6.88, 9.01, 4.71], "Te71": [9.81, 7.79, 2.75], "Te72": [0.69, 9.24, 1.12], "Te73": [5.35, 2.01, 10.73], "Te77": [3.22, 9.16, 7.36], "Te78": [2.25, -0.45, 10.23], "Te80": [2.83, 6.4, 10.01], "Te81": [6.1, 10.75, 9.45], "Te83": [9.27, 8.14, 7.09], "Te85": [7.32, 7.53, 0.17], "Te89": [10.57, 2.93, 6.69], "Te90": [5.18, 5.95, 6.08], "Te92": [3.66, 7.6, 2.61], "Te94": [11.18, 5.62, 8.55], "Te95": [3.33, 2.31, 3.28], "Te96": [0.6, 8.13, 4.35], "Te97": [7.13, 3.99, 8.24], "Te98": [5.23, 4.85, 1.98], "Te100": [2.22, 3.11, 9.28], "Te101": [4.89, 10.79, 1.73], "Ni102": [8.24, 1.1, 9.32]}}, {"charge": "0", "unpaired_electrons": 2, "carriers": "some trapped elsewhere in the film", "lowest_of_the_charges_tried_at_fermi_levels": "unknown, as one charge has no reliable energy", "formation_energy_in_r2scan_ev": 0.65, "bonds_of_the_added_Ni": "O at 1.94, O at 1.95, O at 1.96, O at 1.98 Å", "atoms_with_most_spin": [{"atom": "Ni102", "spin": 1.76}], "trapped_pairs": [{"what": "two holes, on a Te that five or six short bonds show to be hexavalent", "mainly_on": [{"atom": "Te73", "from_the_added_atom_angstrom": 3.3, "bonds": "O at 1.86, O at 1.89, O at 1.90, O at 1.95, O at 1.97, O at 1.99 Å"}]}], "other_minima": [{"uncorrected_energy_over_this_in_hse06_ev": 0.19, "unpaired_electrons": 2, "carriers": "on or beside the defect"}], "unpaired_electrons_tried_in_either_method": [0, 2, 4], "starts": {"HSE06": 2, "r²SCAN": 24}, "largest_force_ev_per_angstrom": 0.042, "relaxed_positions_of_atoms_that_moved_over_0.15_angstrom": {"O1": [0.54, 10.84, 10.91], "O3": [11.93, 6.27, 6.85], "O4": [8.88, 9.38, 8.52], "O5": [4.91, 3.34, 3.29], "O6": [6.89, 0.05, 8.0], "O7": [4.78, 9.75, 8.37], "O12": [6.18, 7.55, 5.79], "O15": [1.2, 6.65, 9.07], "O16": [11.2, 7.77, 3.95], "O17": [11.22, 1.36, 5.58], "O18": [5.8, 6.62, 0.84], "O20": [1.6, 0.67, 4.33], "O22": [8.05, 9.47, 6.1], "O23": [4.66, 0.88, 4.12], "O25": [2.85, 8.07, 4.21], "O26": [6.36, 4.71, 5.33], "O27": [-0.45, 3.27, 7.79], "O28": [5.0, 8.9, 2.73], "O29": [5.41, 9.98, 0.18], "O30": [5.92, 5.6, 7.79], "O31": [5.76, 2.91, 9.02], "O32": [1.65, 0.96, 9.23], "O33": [3.64, 7.4, 7.82], "O34": [8.53, 7.69, 4.09], "O35": [7.48, 5.19, 9.71], "O38": [4.95, 1.06, 1.06], "O39": [0.7, 7.67, 2.44], "O40": [2.46, 9.06, 0.81], "O41": [3.51, 2.6, 10.56], "O42": [5.94, 3.39, 11.71], "O45": [0.81, 10.29, 2.69], "O48": [10.76, 9.12, 6.56], "O49": [2.06, 9.8, 8.81], "O50": [9.77, 4.82, 7.57], "O51": [2.05, 5.51, 11.47], "O52": [6.95, 0.95, 10.69], "O55": [10.7, 3.95, 5.1], "O57": [4.79, 6.18, 3.44], "O58": [8.57, 6.22, 0.63], "O59": [10.32, 7.29, 8.69], "O60": [10.51, 4.98, -0.76], "O61": [3.22, 4.8, 9.05], "O62": [8.51, 2.96, 9.41], "O64": [10.64, 11.54, 7.62], "O65": [2.94, 2.69, 7.6], "O66": [2.89, 2.76, 5.08], "O67": [12.45, 3.87, 2.94], "Te69": [6.88, 9.03, 4.75], "Te71": [9.75, 7.84, 2.68], "Te73": [5.34, 1.94, 10.7], "Te77": [3.17, 9.13, 7.33], "Te78": [2.23, -0.53, 10.21], "Te80": [2.8, 6.38, 9.98], "Te81": [6.06, 10.72, 9.35], "Te83": [9.32, 8.1, 7.12], "Te85": [7.28, 7.51, 0.16], "Te89": [10.55, 2.88, 6.68], "Te90": [5.18, 5.94, 6.12], "Te92": [3.68, 7.57, 2.64], "Te94": [11.15, 5.57, 8.59], "Te95": [3.36, 2.23, 3.29], "Te96": [0.55, 8.11, 4.33], "Te97": [7.18, 3.97, 8.29], "Te98": [5.22, 4.8, 1.97], "Te100": [2.2, 3.07, 9.28], "Te101": [4.9, 10.76, 1.75], "Ni102": [8.14, 1.07, 9.12]}}, {"charge": "−1", "unpaired_electrons": 1, "carriers": "on or beside the defect", "lowest_of_the_charges_tried_at_fermi_levels": "unknown, as one charge has no reliable energy", "formation_energy_in_r2scan_ev": 2.02, "correction_included_in_hse06_ev": 0.12, "bonds_of_the_added_Ni": "O at 1.83, O at 1.84, O at 1.91, O at 1.97, O at 1.99 Å", "atoms_with_most_spin": [{"atom": "Ni102", "spin": 0.97}, {"atom": "O52", "spin": 0.13, "from_the_added_atom_angstrom": 2.0, "bonds": "Te at 1.89, Ni at 1.99 Å"}], "other_minima": [{"uncorrected_energy_over_this_in_hse06_ev": 0.51, "unpaired_electrons": 3}], "unpaired_electrons_tried_in_either_method": [1, 3], "starts": {"HSE06": 2, "r²SCAN": 24}, "largest_force_ev_per_angstrom": 0.035, "relaxed_positions_of_atoms_that_moved_over_0.15_angstrom": {"O1": [0.49, 10.99, 10.94], "O2": [9.71, 9.72, 10.98], "O3": [12.12, 6.35, 6.85], "O4": [8.87, 9.33, 8.44], "O5": [4.87, 3.46, 3.51], "O6": [6.61, -0.03, 7.98], "O7": [4.54, 9.5, 8.82], "O9": [8.88, 0.8, 2.79], "O10": [10.92, 11.9, 1.01], "O11": [8.97, 11.88, 9.68], "O12": [6.43, 7.41, 5.85], "O14": [4.49, 12.03, 9.63], "O15": [1.89, 5.32, 8.47], "O16": [11.07, 8.11, 3.95], "O17": [11.17, 1.41, 5.45], "O18": [5.79, 6.64, 0.77], "O19": [7.03, 5.03, 2.7], "O21": [7.31, 0.47, 5.06], "O22": [8.25, 9.43, 5.98], "O23": [4.61, 0.82, 4.09], "O24": [3.54, 0.11, 6.78], "O25": [2.64, 8.06, 3.94], "O26": [6.49, 4.74, 5.36], "O27": [-0.34, 3.23, 7.63], "O28": [4.92, 8.97, 2.76], "O29": [5.33, 10.1, 0.32], "O30": [5.76, 5.16, 7.75], "O31": [6.43, 2.55, 8.21], "O32": [1.36, 0.06, 8.42], "O33": [4.43, 7.22, 7.58], "O34": [8.45, 7.71, 3.93], "O37": [6.54, 11.13, 2.59], "O38": [4.75, 1.16, 1.19], "O39": [0.45, 7.76, 2.38], "O40": [2.48, 9.27, 1.06], "O41": [2.07, 1.55, 10.61], "O42": [5.98, 3.38, 12.11], "O43": [0.52, 6.27, 4.61], "O45": [0.51, 10.29, 2.68], "O46": [9.84, 9.94, 2.54], "O47": [5.57, 10.22, 5.85], "O48": [10.92, 9.28, 6.63], "O49": [2.23, 8.05, 9.09], "O50": [9.96, 4.93, 7.55], "O51": [1.2, 6.32, 11.02], "O52": [6.73, 1.16, 10.67], "O53": [2.32, 4.9, 2.32], "O54": [10.73, 2.92, 1.06], "O56": [1.99, 7.33, 6.47], "O57": [4.78, 6.34, 3.49], "O58": [8.58, 6.2, 0.51], "O59": [10.53, 7.39, 8.68], "O60": [10.52, 5.0, -0.88], "O61": [2.97, 4.12, 10.43], "O62": [8.63, 2.89, 9.2], "O64": [10.36, 11.72, 7.44], "O65": [2.77, 2.52, 8.09], "O66": [3.06, 2.61, 5.48], "O67": [12.49, 3.93, 2.9], "Te69": [6.91, 8.96, 4.8], "Te70": [9.23, 11.06, 1.07], "Te71": [9.72, 8.01, 2.58], "Te72": [0.67, 9.29, 1.01], "Te73": [5.11, 2.11, 10.88], "Te76": [2.11, 1.27, 6.74], "Te77": [3.2, 8.61, 7.58], "Te78": [2.1, -0.28, 10.09], "Te79": [0.64, 5.01, 1.67], "Te80": [2.7, 6.22, 9.95], "Te81": [5.74, 10.65, 9.67], "Te82": [5.61, 0.39, 6.27], "Te83": [9.52, 8.15, 7.07], "Te84": [7.18, 1.29, 3.36], "Te85": [7.25, 7.49, 0.06], "Te86": [10.58, 11.16, 5.66], "Te87": [1.12, 5.68, 6.39], "Te89": [10.61, 2.91, 6.58], "Te90": [5.16, 5.94, 6.11], "Te92": [3.67, 7.55, 2.5], "Te93": [0.09, 11.93, 3.57], "Te94": [11.3, 5.66, 8.6], "Te95": [3.39, 2.16, 3.67], "Te96": [0.51, 8.14, 4.25], "Te97": [7.46, 4.12, 7.93], "Te99": [10.17, 10.54, 9.2], "Te100": [1.65, 3.18, 9.53], "Te101": [4.77, 10.84, 1.97], "Ni102": [7.64, 1.36, 8.91]}}, {"charge": "−2", "unpaired_electrons": 2, "carriers": "on or beside the defect", "lowest_of_the_charges_tried_at_fermi_levels": "unknown, as one charge has no reliable energy", "formation_energy_in_r2scan_ev": 2.67, "correction_included_in_hse06_ev": 0.33, "bonds_of_the_added_Ni": "O at 1.98, O at 2.01, O at 2.01, O at 2.02, O at 2.19 Å", "atoms_with_most_spin": [{"atom": "Ni102", "spin": 1.75}], "unpaired_electrons_tried_in_either_method": [0, 2], "starts": {"HSE06": 1, "r²SCAN": 21}, "largest_force_ev_per_angstrom": 0.029, "relaxed_positions_of_atoms_that_moved_over_0.15_angstrom": {"O1": [0.49, 10.96, 10.93], "O2": [9.84, 9.62, 11.03], "O3": [12.19, 6.37, 6.84], "O4": [8.87, 9.31, 8.47], "O5": [4.84, 3.44, 3.5], "O6": [6.48, -0.14, 7.91], "O7": [4.28, 9.59, 8.83], "O9": [8.87, 0.79, 2.73], "O10": [10.97, 11.86, 1.05], "O11": [9.17, 11.79, 9.77], "O12": [6.44, 7.41, 5.73], "O14": [4.45, 12.06, 9.59], "O15": [1.93, 5.23, 8.43], "O16": [11.11, 8.07, 3.9], "O17": [11.15, 1.38, 5.46], "O18": [5.81, 6.61, 0.77], "O19": [7.04, 5.0, 2.71], "O21": [7.33, 0.38, 5.01], "O22": [8.2, 9.43, 6.01], "O23": [4.57, 0.79, 4.01], "O24": [3.56, 0.07, 6.74], "O25": [2.65, 8.04, 3.9], "O26": [6.46, 4.74, 5.36], "O27": [-0.3, 3.16, 7.62], "O28": [4.94, 8.94, 2.72], "O29": [5.3, 10.1, 0.28], "O30": [5.76, 5.27, 7.74], "O31": [6.38, 2.59, 8.24], "O32": [1.44, -0.04, 8.42], "O33": [4.52, 7.38, 7.51], "O34": [8.5, 7.7, 3.93], "O35": [7.4, 5.13, 9.62], "O37": [6.52, 11.13, 2.53], "O38": [4.68, 1.14, 1.16], "O39": [0.47, 7.73, 2.35], "O40": [2.48, 9.24, 1.02], "O41": [2.02, 1.54, 10.59], "O42": [6.02, 3.29, 12.15], "O43": [0.53, 6.22, 4.56], "O46": [9.84, 9.92, 2.54], "O47": [5.52, 10.18, 5.74], "O48": [10.88, 9.21, 6.58], "O49": [2.17, 7.95, 9.01], "O50": [10.05, 4.9, 7.51], "O51": [1.23, 6.26, 10.98], "O52": [6.7, 1.01, 10.7], "O53": [2.33, 4.84, 2.31], "O54": [10.74, 2.89, 1.06], "O55": [10.89, 4.0, 5.07], "O56": [2.12, 7.17, 6.39], "O57": [4.78, 6.29, 3.44], "O58": [8.61, 6.24, 0.49], "O59": [10.53, 7.38, 8.65], "O60": [10.56, 5.08, -0.9], "O61": [2.99, 4.09, 10.42], "O62": [8.68, 3.04, 9.29], "O64": [10.46, 11.65, 7.49], "O65": [2.76, 2.47, 8.07], "O66": [3.04, 2.57, 5.47], "O67": [12.49, 3.88, 2.89], "Te69": [6.92, 8.99, 4.75], "Te70": [9.28, 11.01, 1.03], "Te71": [9.72, 7.99, 2.54], "Te72": [0.67, 9.27, 0.98], "Te73": [5.15, 2.08, 10.88], "Te76": [2.11, 1.22, 6.73], "Te77": [3.12, 8.6, 7.52], "Te78": [2.14, -0.3, 10.12], "Te79": [0.64, 4.96, 1.68], "Te80": [2.72, 6.18, 9.91], "Te81": [5.66, 10.63, 9.59], "Te82": [5.6, 0.35, 6.23], "Te83": [9.46, 8.13, 7.07], "Te84": [7.18, 1.25, 3.34], "Te85": [7.27, 7.47, 0.06], "Te86": [10.58, 11.14, 5.68], "Te87": [1.11, 5.6, 6.33], "Te89": [10.62, 2.91, 6.6], "Te90": [5.15, 5.98, 6.1], "Te91": [8.68, 4.34, 10.88], "Te92": [3.69, 7.53, 2.45], "Te94": [11.33, 5.66, 8.6], "Te95": [3.36, 2.15, 3.64], "Te96": [0.52, 8.09, 4.22], "Te97": [7.4, 4.11, 7.96], "Te98": [5.26, 4.72, 2.08], "Te99": [10.28, 10.41, 9.23], "Te100": [1.65, 3.17, 9.5], "Te101": [4.75, 10.84, 1.93], "Ni102": [7.71, 1.3, 9.02]}}, {"charge": "−3", "unpaired_electrons": 1, "carriers": "some trapped elsewhere in the film", "lowest_of_the_charges_tried_at_fermi_levels": "unknown, as one charge has no reliable energy", "bonds_of_the_added_Ni": "O at 1.94, O at 1.95, O at 1.96, O at 1.96 Å", "atoms_with_most_spin": [{"atom": "Ni102", "spin": 1.74}, {"atom": "Te69", "spin": -0.64, "from_the_added_atom_angstrom": 6.2, "bonds": "O at 1.91, O at 2.06, O at 2.26 Å"}, {"atom": "O12", "spin": -0.1, "from_the_added_atom_angstrom": 6.4, "bonds": "Te at 1.84 Å"}], "other_minima": [{"uncorrected_energy_over_this_in_hse06_ev": 0.0, "unpaired_electrons": 3}, {"uncorrected_energy_over_this_in_hse06_ev": 0.68, "unpaired_electrons": 1, "carriers": "on or beside the defect"}], "unpaired_electrons_tried_in_either_method": [1, 3], "starts": {"HSE06": 4, "r²SCAN": 23}, "largest_force_ev_per_angstrom": 0.016, "relaxed_positions_of_atoms_that_moved_over_0.15_angstrom": {"O1": [0.53, 10.91, 10.9], "O3": [12.36, 6.42, 6.86], "O4": [8.83, 9.35, 8.49], "O5": [4.78, 3.45, 3.45], "O6": [6.34, -0.29, 7.73], "O7": [4.31, 9.56, 8.78], "O11": [9.36, 11.76, 9.86], "O12": [6.83, 6.71, 5.88], "O14": [4.54, 12.07, 9.56], "O15": [2.01, 5.13, 8.45], "O16": [11.23, 7.96, 3.92], "O17": [11.14, 1.39, 5.47], "O18": [5.83, 6.69, 0.82], "O19": [6.99, 5.01, 2.81], "O21": [7.31, 0.5, 5.01], "O22": [8.0, 9.41, 6.1], "O23": [4.53, 0.82, 3.96], "O24": [3.5, 0.05, 6.65], "O25": [2.73, 8.14, 3.92], "O26": [6.45, 4.2, 5.45], "O27": [-0.17, 3.11, 7.58], "O28": [4.99, 8.97, 2.67], "O29": [5.4, 10.11, 0.21], "O30": [5.71, 4.93, 7.88], "O31": [6.67, 2.45, 8.35], "O32": [1.43, -0.07, 8.39], "O33": [4.77, 7.34, 7.47], "O34": [8.62, 7.73, 4.03], "O37": [6.55, 11.18, 2.49], "O38": [4.74, 1.16, 1.09], "O39": [0.59, 7.72, 2.38], "O40": [2.53, 9.26, 1.01], "O41": [2.05, 1.49, 10.57], "O42": [6.04, 3.35, 12.16], "O43": [0.68, 6.18, 4.56], "O44": [9.83, 4.83, 2.78], "O46": [10.02, 9.85, 2.55], "O47": [5.45, 10.27, 5.44], "O49": [2.32, 7.83, 8.94], "O50": [10.19, 4.92, 7.55], "O51": [1.36, 6.25, 10.98], "O52": [6.84, 1.06, 10.79], "O53": [2.39, 4.73, 2.31], "O54": [10.73, 2.85, 1.03], "O55": [10.96, 4.03, 5.1], "O56": [2.38, 6.95, 6.37], "O57": [4.77, 6.29, 3.46], "O58": [8.61, 6.32, 0.55], "O59": [10.55, 7.46, 8.6], "O60": [10.63, 5.25, -0.83], "O61": [3.05, 4.01, 10.43], "O62": [8.89, 3.11, 9.41], "O63": [8.42, 2.96, 4.21], "O64": [10.47, 11.61, 7.51], "O65": [2.78, 2.42, 8.05], "O66": [2.98, 2.58, 5.43], "O67": [12.55, 3.86, 2.89], "Te69": [6.89, 9.07, 4.59], "Te71": [9.81, 7.91, 2.62], "Te72": [0.72, 9.26, 1.01], "Te73": [5.27, 2.09, 10.85], "Te74": [7.96, 4.78, 4.43], "Te75": [10.73, 3.3, 3.23], "Te76": [2.06, 1.21, 6.69], "Te77": [3.29, 8.46, 7.44], "Te78": [2.17, -0.33, 10.07], "Te79": [0.7, 4.91, 1.71], "Te80": [2.83, 6.09, 9.9], "Te81": [5.71, 10.63, 9.43], "Te82": [5.52, 0.39, 6.11], "Te85": [7.29, 7.57, 0.13], "Te86": [10.51, 11.15, 5.68], "Te87": [1.2, 5.51, 6.34], "Te89": [10.71, 2.93, 6.63], "Te90": [5.29, 5.74, 6.2], "Te91": [8.79, 4.45, 10.97], "Te92": [3.74, 7.57, 2.47], "Te94": [11.4, 5.8, 8.63], "Te95": [3.3, 2.16, 3.6], "Te96": [0.62, 8.06, 4.25], "Te97": [7.5, 4.08, 8.06], "Te98": [5.24, 4.74, 2.08], "Te99": [10.34, 10.31, 9.23], "Te100": [1.69, 3.13, 9.49], "Te101": [4.8, 10.87, 1.82], "Ni102": [8.02, 1.37, 9.26]}}]}